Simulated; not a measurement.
{"series": "A free film of monoclinic (P2₁/c) Hf0.5Zr0.5O2 with (001) faces, 6 layers of cations thick, in a 2×1 cell, at its crystal's own lattice, bare, doped with 1 × (a dopant's neutral group) in the cell", "what_changes": "the dopant", "about": "These values are gathered from the members' own records, and the series may have further members that aren't given here. A pair of members is compared in the methods that have both. The methods disagree on it if two put it in opposite orders, each by more than any stated margin, and it's otherwise too close to tell if one is within that margin. Signs are counted likewise. A percentage is null where the mean size is within the margin. Agreement between methods doesn't show that they're right.", "quantities": [{"quantity": "the segregation energy from the middle to the top layer, in eV for each atom of the first-named dopant", "methods_and_checks": ["Single points, in VASP unless another code is named, on r²SCAN+rVV10 structures that the learned potential PET-MAD searched, at 0 K with static nuclei. One-shot HSE06 is HSE06's energy and levels on r²SCAN+rVV10's orbitals, without self-consistency. Each member is in the lowest form that was found to keep its phase and its dopants' depth, and their sites in those needn't be alike. r²SCAN+rVV10's segregation energies, against 4 estimated from annealed surfaces (Y in ZrO2 and Al2O3, Ca in MgO and Mg in Al2O3): 143% off on average (our mark is 50%), and 3 are too large in size; 4 of 4 have the right sign. This missed our marks. Their trends across dopants, and the solution energies, are unchecked. A search with twice the effort, from another seed, found a lower form, by over 0.05 eV a cell, in 3 of 35 of the dopants' depths that keep their phase. The largest gain was 1.05 eV a cell, or 70% of their mean solution energy."], "members": [{"member": "1 N for O and 1 F for O", "note": "Its record lists doubts.", "r²SCAN+rVV10": -0.866, "r²SCAN": -0.874, "PBEsol": -0.903, "LDA": -0.853, "one-shot HSE06": -0.99}, {"member": "2 N for O and 1 O vacancy", "note": "Its record lists doubts. With the dopants in the second layer, the O vacancy has ended at or partly at the top face, so the values there include its own segregation.", "r²SCAN+rVV10": -0.652, "r²SCAN": -0.632, "PBEsol": -0.647, "LDA": -0.722, "one-shot HSE06": -0.675}, {"member": "1 Ba for Hf and 1 O vacancy", "note": "Its record lists doubts.", "r²SCAN+rVV10": -3.324, "r²SCAN": -3.302, "PBEsol": -3.147, "LDA": -3.368, "one-shot HSE06": -3.353}, {"member": "1 Be for Hf and 1 O vacancy", "note": "Its record lists doubts.", "r²SCAN+rVV10": -1.89, "r²SCAN": -1.788, "PBEsol": -1.822, "LDA": -2.006, "one-shot HSE06": -1.787}, {"member": "1 Ca for Hf and 1 O vacancy", "note": "Its record lists doubts.", "r²SCAN+rVV10": -2.021, "r²SCAN": -1.94, "PBEsol": -1.991, "LDA": -2.226, "one-shot HSE06": -1.959}, {"member": "1 Mg for Hf and 1 O vacancy", "note": "Its record lists doubts.", "r²SCAN+rVV10": -1.49, "r²SCAN": -1.383, "PBEsol": -1.475, "LDA": -1.745, "one-shot HSE06": -1.391}, {"member": "1 Sr for Hf and 1 O vacancy", "note": "Its record lists doubts.", "r²SCAN+rVV10": -2.473, "r²SCAN": -2.413, "PBEsol": -2.406, "LDA": -2.644, "one-shot HSE06": -2.473}, {"member": "1 Zn for Hf and 1 O vacancy", "note": "Its record lists doubts.", "r²SCAN+rVV10": -1.776, "r²SCAN": -1.738, "PBEsol": -1.819, "LDA": -2.015, "one-shot HSE06": -1.84}, {"member": "1 La for Hf and 1 F for O", "note": "Its record lists doubts.", "r²SCAN+rVV10": -2.26, "r²SCAN": -2.27, "PBEsol": -2.171, "LDA": -2.176, "one-shot HSE06": -2.349}, {"member": "1 La for Hf and 1 interstitial H", "note": "Its record lists doubts.", "r²SCAN+rVV10": -2.7, "r²SCAN": -2.654, "PBEsol": -2.53, "LDA": -2.639, "one-shot HSE06": -2.643}, {"member": "1 Y for Hf and 1 interstitial H", "note": "Its record lists doubts.", "r²SCAN+rVV10": -1.704, "r²SCAN": -1.673, "PBEsol": -1.642, "LDA": -1.67, "one-shot HSE06": -1.749}, {"member": "2 Dy for Hf and 1 O vacancy", "note": "Its record lists doubts. With the dopants in the second layer, the O vacancy has ended at or partly at the top face, so the values there include its own segregation.", "r²SCAN+rVV10": -0.751, "r²SCAN": -0.691, "PBEsol": -0.777, "LDA": -0.944, "one-shot HSE06": -0.709}, {"member": "2 Ga for Hf and 1 O vacancy", "note": "Its record lists doubts. With the dopants in the second layer, the O vacancy has ended at or partly at the top face, so the values there include its own segregation.", "r²SCAN+rVV10": -1.006, "r²SCAN": -0.98, "PBEsol": -0.996, "LDA": -1.086, "one-shot HSE06": -1.024}, {"member": "2 Gd for Hf and 1 O vacancy", "note": "Its record lists doubts. With the dopants in the second layer, the O vacancy has ended at or partly at the top face, so the values there include its own segregation.", "r²SCAN+rVV10": -0.761, "r²SCAN": -0.706, "PBEsol": -0.79, "LDA": -0.953, "one-shot HSE06": -0.736}, {"member": "2 In for Hf and 1 O vacancy", "note": "Its record lists doubts. With the dopants in the second layer, the O vacancy has ended at or partly at the top face, so the values there include its own segregation.", "r²SCAN+rVV10": -0.834, "r²SCAN": -0.826, "PBEsol": -0.871, "LDA": -0.937, "one-shot HSE06": -0.897}, {"member": "2 La for Hf and 1 O vacancy", "note": "Its record lists doubts.", "r²SCAN+rVV10": -1.304, "r²SCAN": -1.267, "PBEsol": -1.211, "LDA": -1.307, "one-shot HSE06": -1.215}, {"member": "2 Lu for Hf and 1 O vacancy", "note": "Its record lists doubts. With the dopants in the second layer, the O vacancy has ended at or partly at the top face, so the values there include its own segregation.", "r²SCAN+rVV10": -0.582, "r²SCAN": -0.543, "PBEsol": -0.604}, {"member": "2 Nd for Hf and 1 O vacancy", "note": "Its record lists doubts.", "r²SCAN+rVV10": -0.951, "r²SCAN": -0.904, "PBEsol": -0.898, "LDA": -0.999, "one-shot HSE06": -0.867}, {"member": "2 Sc for Hf and 1 O vacancy", "note": "Its record lists doubts. With the dopants in the second layer, the O vacancy has ended at or partly at the top face, so the values there include its own segregation.", "r²SCAN+rVV10": -0.805, "r²SCAN": -0.784, "PBEsol": -0.821, "LDA": -0.904, "one-shot HSE06": -0.818}, {"member": "2 Sm for Hf and 1 O vacancy", "note": "Its record lists doubts. With the dopants in the middle, the bonds of a face's layer change by 0.31 Å, though the film passes our mark, so the values that count from it include that rearrangement.", "r²SCAN+rVV10": -0.831, "r²SCAN": -0.795, "PBEsol": -0.834, "LDA": -0.94, "one-shot HSE06": -0.823}, {"member": "2 Y for Hf and 1 O vacancy", "note": "Its record lists doubts. With the dopants in the second layer, the O vacancy has ended at or partly at the top face, so the values there include its own segregation.", "r²SCAN+rVV10": -0.779, "r²SCAN": -0.717, "PBEsol": -0.769, "LDA": -0.914, "one-shot HSE06": -0.714}, {"member": "1 Ce for Hf", "note": "Its record lists doubts.", "r²SCAN+rVV10": -1.149, "r²SCAN": -1.164, "PBEsol": -1.217, "LDA": -1.271, "one-shot HSE06": -1.212}, {"member": "1 Ge for Hf", "note": "Its record lists doubts.", "r²SCAN+rVV10": -1.283, "r²SCAN": -1.286, "PBEsol": -1.359, "LDA": -1.468, "one-shot HSE06": -1.535}, {"member": "1 Si for Hf", "note": "Its record lists doubts.", "r²SCAN+rVV10": -2.005, "r²SCAN": -2.048, "PBEsol": -2.209, "LDA": -2.385, "one-shot HSE06": -2.347}, {"member": "1 Ti for Hf", "note": "Its record lists doubts.", "r²SCAN+rVV10": -0.943, "r²SCAN": -0.919, "PBEsol": -1.04, "LDA": -1.118, "one-shot HSE06": -1.041}, {"member": "1 Ta for Hf and 1 N for O", "note": "Its record lists doubts.", "r²SCAN+rVV10": -0.722, "r²SCAN": -0.718, "PBEsol": -0.795, "LDA": -0.838, "one-shot HSE06": -0.814}]}, {"quantity": "the segregation energy from the middle to the second layer, in eV for each atom of the first-named dopant", "methods_and_checks": ["Single points, in VASP unless another code is named, on r²SCAN+rVV10 structures that the learned potential PET-MAD searched, at 0 K with static nuclei. One-shot HSE06 is HSE06's energy and levels on r²SCAN+rVV10's orbitals, without self-consistency. Each member is in the lowest form that was found to keep its phase and its dopants' depth, and their sites in those needn't be alike. r²SCAN+rVV10's segregation energies, against 4 estimated from annealed surfaces (Y in ZrO2 and Al2O3, Ca in MgO and Mg in Al2O3): 143% off on average (our mark is 50%), and 3 are too large in size; 4 of 4 have the right sign. This missed our marks. Their trends across dopants, and the solution energies, are unchecked. A search with twice the effort, from another seed, found a lower form, by over 0.05 eV a cell, in 3 of 35 of the dopants' depths that keep their phase. The largest gain was 1.05 eV a cell, or 70% of their mean solution energy."], "members": [{"member": "1 N for O and 1 F for O", "note": "Its record lists doubts.", "r²SCAN+rVV10": -0.009, "r²SCAN": -0.011, "PBEsol": -0.002, "LDA": 0.019, "one-shot HSE06": -0.011}, {"member": "2 N for O and 1 O vacancy", "note": "Its record lists doubts. With the dopants in the second layer, the O vacancy has ended at or partly at the top face, so the values there include its own segregation.", "r²SCAN+rVV10": -0.339, "r²SCAN": -0.316, "PBEsol": -0.314, "LDA": -0.374, "one-shot HSE06": -0.348}, {"member": "1 Ba for Hf and 1 O vacancy", "note": "Its record lists doubts.", "r²SCAN+rVV10": -1.023, "r²SCAN": -1.09, "PBEsol": -1.15, "LDA": -1.168, "one-shot HSE06": -1.283}, {"member": "1 Be for Hf and 1 O vacancy", "note": "Its record lists doubts.", "r²SCAN": -0.657, "PBEsol": -0.824, "LDA": -0.805, "one-shot HSE06": -0.815}, {"member": "1 Ca for Hf and 1 O vacancy", "note": "Its record lists doubts.", "r²SCAN+rVV10": -0.731, "r²SCAN": -0.83, "PBEsol": -0.908, "LDA": -0.793, "one-shot HSE06": -1.048}, {"member": "1 Mg for Hf and 1 O vacancy", "note": "Its record lists doubts.", "r²SCAN": -0.485, "one-shot HSE06": -0.691}, {"member": "1 Sr for Hf and 1 O vacancy", "note": "Its record lists doubts.", "r²SCAN+rVV10": -0.874, "r²SCAN": -0.973, "PBEsol": -1.05, "LDA": -0.996, "one-shot HSE06": -1.218}, {"member": "1 Zn for Hf and 1 O vacancy", "note": "Its record lists doubts.", "r²SCAN+rVV10": -0.498, "r²SCAN": -0.546, "PBEsol": -0.666, "LDA": -0.71, "one-shot HSE06": -0.735}, {"member": "1 La for Hf and 1 F for O", "note": "Its record lists doubts.", "r²SCAN+rVV10": -0.525, "r²SCAN": -0.546, "LDA": -0.718, "one-shot HSE06": -0.685}, {"member": "1 La for Hf and 1 interstitial H", "note": "Its record lists doubts.", "r²SCAN+rVV10": -1.058, "r²SCAN": -1.04, "PBEsol": -1.144, "one-shot HSE06": -1.151}, {"member": "1 Y for Hf and 1 interstitial H", "note": "Its record lists doubts.", "r²SCAN+rVV10": -0.807, "r²SCAN": -0.772, "PBEsol": -0.851, "LDA": -0.914, "one-shot HSE06": -0.84}, {"member": "2 Dy for Hf and 1 O vacancy", "note": "Its record lists doubts. With the dopants in the second layer, the O vacancy has ended at or partly at the top face, so the values there include its own segregation.", "r²SCAN+rVV10": -0.666, "r²SCAN": -0.686, "PBEsol": -0.751, "one-shot HSE06": -0.788}, {"member": "2 Ga for Hf and 1 O vacancy", "note": "Its record lists doubts. With the dopants in the second layer, the O vacancy has ended at or partly at the top face, so the values there include its own segregation.", "r²SCAN+rVV10": -0.321, "PBEsol": -0.325, "LDA": -0.416, "one-shot HSE06": -0.302}, {"member": "2 Gd for Hf and 1 O vacancy", "note": "Its record lists doubts. With the dopants in the second layer, the O vacancy has ended at or partly at the top face, so the values there include its own segregation.", "r²SCAN+rVV10": -0.673, "r²SCAN": -0.695, "PBEsol": -0.759, "LDA": -0.769, "one-shot HSE06": -0.802}, {"member": "2 In for Hf and 1 O vacancy", "note": "Its record lists doubts. With the dopants in the second layer, the O vacancy has ended at or partly at the top face, so the values there include its own segregation.", "r²SCAN+rVV10": -0.286, "r²SCAN": -0.339, "PBEsol": -0.386, "LDA": -0.315, "one-shot HSE06": -0.438}, {"member": "2 La for Hf and 1 O vacancy", "note": "Its record lists doubts.", "r²SCAN+rVV10": -0.708, "r²SCAN": -0.714, "PBEsol": -0.734, "LDA": -0.736, "one-shot HSE06": -0.757}, {"member": "2 Lu for Hf and 1 O vacancy", "note": "Its record lists doubts. With the dopants in the second layer, the O vacancy has ended at or partly at the top face, so the values there include its own segregation.", "r²SCAN+rVV10": -0.465, "r²SCAN": -0.509, "PBEsol": -0.555, "LDA": -0.512, "one-shot HSE06": -0.636}, {"member": "2 Nd for Hf and 1 O vacancy", "note": "Its record lists doubts.", "r²SCAN+rVV10": -0.683, "r²SCAN": -0.687, "LDA": -0.726, "one-shot HSE06": -0.728}, {"member": "2 Sc for Hf and 1 O vacancy", "note": "Its record lists doubts. With the dopants in the second layer, the O vacancy has ended at or partly at the top face, so the values there include its own segregation.", "r²SCAN": -0.326, "PBEsol": -0.356, "one-shot HSE06": -0.438}, {"member": "2 Sm for Hf and 1 O vacancy", "note": "Its record lists doubts. With the dopants in the middle, the bonds of a face's layer change by 0.31 Å, though the film passes our mark, so the values that count from it include that rearrangement.", "r²SCAN+rVV10": -0.692, "r²SCAN": -0.719, "PBEsol": -0.779, "LDA": -0.786, "one-shot HSE06": -0.83}, {"member": "2 Y for Hf and 1 O vacancy", "note": "Its record lists doubts. With the dopants in the second layer, the O vacancy has ended at or partly at the top face, so the values there include its own segregation.", "r²SCAN+rVV10": -0.675, "r²SCAN": -0.701, "PBEsol": -0.723, "LDA": -0.701, "one-shot HSE06": -0.801}, {"member": "1 Ce for Hf", "note": "Its record lists doubts.", "r²SCAN+rVV10": -0.448, "r²SCAN": -0.448, "PBEsol": -0.588, "one-shot HSE06": -0.537}, {"member": "1 Ge for Hf", "note": "Its record lists doubts.", "r²SCAN+rVV10": -0.319, "r²SCAN": -0.327, "PBEsol": -0.412, "LDA": -0.435, "one-shot HSE06": -0.457}, {"member": "1 Si for Hf", "note": "Its record lists doubts.", "r²SCAN+rVV10": -0.391, "PBEsol": -0.592, "LDA": -0.631, "one-shot HSE06": -0.623}, {"member": "1 Ti for Hf", "note": "Its record lists doubts.", "r²SCAN+rVV10": -0.237, "r²SCAN": -0.247, "PBEsol": -0.328, "LDA": -0.336, "one-shot HSE06": -0.388}, {"member": "1 Ta for Hf and 1 N for O", "note": "Its record lists doubts.", "r²SCAN+rVV10": -0.137, "r²SCAN": -0.174, "PBEsol": -0.178, "LDA": -0.143, "one-shot HSE06": -0.296}]}, {"quantity": "the segregation energy from the second to the top layer, in eV for each atom of the first-named dopant", "methods_and_checks": ["Single points, in VASP unless another code is named, on r²SCAN+rVV10 structures that the learned potential PET-MAD searched, at 0 K with static nuclei. One-shot HSE06 is HSE06's energy and levels on r²SCAN+rVV10's orbitals, without self-consistency. Each member is in the lowest form that was found to keep its phase and its dopants' depth, and their sites in those needn't be alike. r²SCAN+rVV10's segregation energies, against 4 estimated from annealed surfaces (Y in ZrO2 and Al2O3, Ca in MgO and Mg in Al2O3): 143% off on average (our mark is 50%), and 3 are too large in size; 4 of 4 have the right sign. This missed our marks. Their trends across dopants, and the solution energies, are unchecked. A search with twice the effort, from another seed, found a lower form, by over 0.05 eV a cell, in 3 of 35 of the dopants' depths that keep their phase. The largest gain was 1.05 eV a cell, or 70% of their mean solution energy."], "members": [{"member": "1 N for O and 1 F for O", "note": "Its record lists doubts.", "r²SCAN+rVV10": -0.857, "r²SCAN": -0.863, "PBEsol": -0.9, "LDA": -0.872, "one-shot HSE06": -0.979}, {"member": "2 N for O and 1 O vacancy", "note": "Its record lists doubts. With the dopants in the second layer, the O vacancy has ended at or partly at the top face, so the values there include its own segregation.", "r²SCAN+rVV10": -0.313, "r²SCAN": -0.317, "PBEsol": -0.333, "LDA": -0.348, "one-shot HSE06": -0.327}, {"member": "1 Ba for Hf and 1 O vacancy", "note": "Its record lists doubts.", "r²SCAN+rVV10": -2.301, "r²SCAN": -2.212, "PBEsol": -1.998, "LDA": -2.199, "one-shot HSE06": -2.071}, {"member": "1 Be for Hf and 1 O vacancy", "note": "Its record lists doubts.", "r²SCAN+rVV10": -1.24, "r²SCAN": -1.131, "PBEsol": -0.998, "LDA": -1.201, "one-shot HSE06": -0.972}, {"member": "1 Ca for Hf and 1 O vacancy", "note": "Its record lists doubts.", "r²SCAN+rVV10": -1.29, "r²SCAN": -1.111, "PBEsol": -1.083, "LDA": -1.433, "one-shot HSE06": -0.911}, {"member": "1 Mg for Hf and 1 O vacancy", "note": "Its record lists doubts.", "r²SCAN+rVV10": -1.04, "r²SCAN": -0.898, "PBEsol": -0.885, "LDA": -1.105, "one-shot HSE06": -0.7}, {"member": "1 Sr for Hf and 1 O vacancy", "note": "Its record lists doubts.", "r²SCAN+rVV10": -1.599, "PBEsol": -1.356, "LDA": -1.648, "one-shot HSE06": -1.255}, {"member": "1 Zn for Hf and 1 O vacancy", "note": "Its record lists doubts.", "r²SCAN+rVV10": -1.278, "r²SCAN": -1.192, "PBEsol": -1.153, "LDA": -1.304, "one-shot HSE06": -1.105}, {"member": "1 La for Hf and 1 F for O", "note": "Its record lists doubts.", "r²SCAN+rVV10": -1.735, "r²SCAN": -1.724, "PBEsol": -1.501, "LDA": -1.458, "one-shot HSE06": -1.665}, {"member": "1 La for Hf and 1 interstitial H", "note": "Its record lists doubts.", "r²SCAN+rVV10": -1.642, "r²SCAN": -1.614, "PBEsol": -1.386, "LDA": -1.389, "one-shot HSE06": -1.492}, {"member": "1 Y for Hf and 1 interstitial H", "note": "Its record lists doubts.", "r²SCAN+rVV10": -0.897, "r²SCAN": -0.901, "PBEsol": -0.791, "LDA": -0.757, "one-shot HSE06": -0.908}, {"member": "2 Dy for Hf and 1 O vacancy", "note": "Its record lists doubts. With the dopants in the second layer, the O vacancy has ended at or partly at the top face, so the values there include its own segregation.", "r²SCAN+rVV10": -0.086, "r²SCAN": -0.006, "PBEsol": -0.025, "LDA": -0.185, "one-shot HSE06": 0.08}, {"member": "2 Ga for Hf and 1 O vacancy", "note": "Its record lists doubts. With the dopants in the second layer, the O vacancy has ended at or partly at the top face, so the values there include its own segregation.", "r²SCAN+rVV10": -0.685, "r²SCAN": -0.69, "PBEsol": -0.671, "one-shot HSE06": -0.722}, {"member": "2 Gd for Hf and 1 O vacancy", "note": "Its record lists doubts. With the dopants in the second layer, the O vacancy has ended at or partly at the top face, so the values there include its own segregation.", "r²SCAN+rVV10": -0.088, "r²SCAN": -0.011, "PBEsol": -0.031, "LDA": -0.185, "one-shot HSE06": 0.066}, {"member": "2 In for Hf and 1 O vacancy", "note": "Its record lists doubts. With the dopants in the second layer, the O vacancy has ended at or partly at the top face, so the values there include its own segregation.", "r²SCAN+rVV10": -0.548, "r²SCAN": -0.488, "PBEsol": -0.485, "LDA": -0.622, "one-shot HSE06": -0.459}, {"member": "2 La for Hf and 1 O vacancy", "note": "Its record lists doubts.", "r²SCAN+rVV10": -0.596, "r²SCAN": -0.554, "PBEsol": -0.477, "LDA": -0.571, "one-shot HSE06": -0.458}, {"member": "2 Lu for Hf and 1 O vacancy", "note": "Its record lists doubts. With the dopants in the second layer, the O vacancy has ended at or partly at the top face, so the values there include its own segregation.", "r²SCAN+rVV10": -0.117, "r²SCAN": -0.034, "PBEsol": -0.049, "LDA": -0.218, "one-shot HSE06": 0.066}, {"member": "2 Nd for Hf and 1 O vacancy", "note": "Its record lists doubts.", "r²SCAN+rVV10": -0.268, "r²SCAN": -0.217, "PBEsol": -0.178, "LDA": -0.274, "one-shot HSE06": -0.14}, {"member": "2 Sc for Hf and 1 O vacancy", "note": "Its record lists doubts. With the dopants in the second layer, the O vacancy has ended at or partly at the top face, so the values there include its own segregation.", "r²SCAN+rVV10": -0.495, "r²SCAN": -0.457, "PBEsol": -0.465, "LDA": -0.514, "one-shot HSE06": -0.381}, {"member": "2 Sm for Hf and 1 O vacancy", "note": "Its record lists doubts. With the dopants in the middle, the bonds of a face's layer change by 0.31 Å, though the film passes our mark, so the values that count from it include that rearrangement.", "r²SCAN+rVV10": -0.139, "r²SCAN": -0.076, "PBEsol": -0.054, "LDA": -0.154, "one-shot HSE06": 0.007}, {"member": "2 Y for Hf and 1 O vacancy", "note": "Its record lists doubts. With the dopants in the second layer, the O vacancy has ended at or partly at the top face, so the values there include its own segregation.", "r²SCAN+rVV10": -0.104, "r²SCAN": -0.016, "PBEsol": -0.046, "LDA": -0.213, "one-shot HSE06": 0.087}, {"member": "1 Ce for Hf", "note": "Its record lists doubts.", "r²SCAN+rVV10": -0.7, "r²SCAN": -0.716, "PBEsol": -0.629, "LDA": -0.601, "one-shot HSE06": -0.675}, {"member": "1 Ge for Hf", "note": "Its record lists doubts.", "r²SCAN+rVV10": -0.964, "r²SCAN": -0.958, "PBEsol": -0.947, "LDA": -1.033, "one-shot HSE06": -1.078}, {"member": "1 Si for Hf", "note": "Its record lists doubts.", "r²SCAN+rVV10": -1.615, "r²SCAN": -1.618, "PBEsol": -1.617, "LDA": -1.753, "one-shot HSE06": -1.724}, {"member": "1 Ti for Hf", "note": "Its record lists doubts.", "r²SCAN+rVV10": -0.705, "r²SCAN": -0.672, "PBEsol": -0.712, "LDA": -0.782, "one-shot HSE06": -0.653}, {"member": "1 Ta for Hf and 1 N for O", "note": "Its record lists doubts.", "r²SCAN+rVV10": -0.584, "r²SCAN": -0.544, "PBEsol": -0.617, "LDA": -0.695, "one-shot HSE06": -0.519}]}, {"quantity": "the change in the top's vacuum level over the bottom's, with the dopants in the top layer, in eV", "methods_and_checks": ["Single points, in VASP unless another code is named, on r²SCAN+rVV10 structures that the learned potential PET-MAD searched, at 0 K with static nuclei. One-shot HSE06 is HSE06's energy and levels on r²SCAN+rVV10's orbitals, without self-consistency. Each member is in the lowest form that was found to keep its phase and its dopants' depth, and their sites in those needn't be alike. It hasn't been checked against measurements. A search with twice the effort, from another seed, found a lower form, by over 0.05 eV a cell, in 3 of 35 of the dopants' depths that keep their phase. The largest gain was 1.05 eV a cell, or 70% of their mean solution energy. A doped film often has several nearly tied forms, and which is lowest can change the vacuum's step by 1 eV, or as much as its whole size."], "members": [{"member": "1 N for O and 1 F for O", "note": "Its record lists doubts. "}, {"member": "2 N for O and 1 O vacancy", "note": "Its record lists doubts. With the dopants in the second layer, the O vacancy has ended at or partly at the top face, so the values there include its own segregation. "}, {"member": "1 Ba for Hf and 1 O vacancy", "note": "Its record lists doubts. "}, {"member": "1 Be for Hf and 1 O vacancy", "note": "Its record lists doubts. "}, {"member": "1 Ca for Hf and 1 O vacancy", "note": "Its record lists doubts. "}, {"member": "1 Mg for Hf and 1 O vacancy", "note": "Its record lists doubts. "}, {"member": "1 Sr for Hf and 1 O vacancy", "note": "Its record lists doubts. "}, {"member": "1 Zn for Hf and 1 O vacancy", "note": "Its record lists doubts. ", "r²SCAN+rVV10": -0.04, "r²SCAN": -0.04, "PBEsol": -0.06, "LDA": -0.04}, {"member": "1 La for Hf and 1 F for O", "note": "Its record lists doubts. "}, {"member": "1 La for Hf and 1 interstitial H", "note": "Its record lists doubts. "}, {"member": "1 Y for Hf and 1 interstitial H", "note": "Its record lists doubts. "}, {"member": "2 Dy for Hf and 1 O vacancy", "note": "Its record lists doubts. With the dopants in the second layer, the O vacancy has ended at or partly at the top face, so the values there include its own segregation. "}, {"member": "2 Ga for Hf and 1 O vacancy", "note": "Its record lists doubts. With the dopants in the second layer, the O vacancy has ended at or partly at the top face, so the values there include its own segregation. "}, {"member": "2 Gd for Hf and 1 O vacancy", "note": "Its record lists doubts. With the dopants in the second layer, the O vacancy has ended at or partly at the top face, so the values there include its own segregation. "}, {"member": "2 In for Hf and 1 O vacancy", "note": "Its record lists doubts. With the dopants in the second layer, the O vacancy has ended at or partly at the top face, so the values there include its own segregation. ", "r²SCAN+rVV10": -0.06, "r²SCAN": -0.06, "PBEsol": -0.05, "LDA": -0.03}, {"member": "2 La for Hf and 1 O vacancy", "note": "Its record lists doubts. "}, {"member": "2 Lu for Hf and 1 O vacancy", "note": "Its record lists doubts. With the dopants in the second layer, the O vacancy has ended at or partly at the top face, so the values there include its own segregation. ", "r²SCAN+rVV10": -0.4, "r²SCAN": -0.4}, {"member": "2 Nd for Hf and 1 O vacancy", "note": "Its record lists doubts. "}, {"member": "2 Sc for Hf and 1 O vacancy", "note": "Its record lists doubts. With the dopants in the second layer, the O vacancy has ended at or partly at the top face, so the values there include its own segregation. "}, {"member": "2 Sm for Hf and 1 O vacancy", "note": "Its record lists doubts. With the dopants in the middle, the bonds of a face's layer change by 0.31 Å, though the film passes our mark, so the values that count from it include that rearrangement. "}, {"member": "2 Y for Hf and 1 O vacancy", "note": "Its record lists doubts. With the dopants in the second layer, the O vacancy has ended at or partly at the top face, so the values there include its own segregation. ", "r²SCAN+rVV10": -0.7, "r²SCAN": -0.7}, {"member": "1 Ce for Hf", "note": "Its record lists doubts. ", "r²SCAN+rVV10": 0.0, "r²SCAN": 0.0, "PBEsol": -0.03, "LDA": -0.03}, {"member": "1 Ge for Hf", "note": "Its record lists doubts. "}, {"member": "1 Si for Hf", "note": "Its record lists doubts. ", "r²SCAN+rVV10": 0.3}, {"member": "1 Ti for Hf", "note": "Its record lists doubts. "}, {"member": "1 Ta for Hf and 1 N for O", "note": "Its record lists doubts. "}]}, {"quantity": "the solution energy in the middle, against the dopants' and the host's own compounds, in eV for each atom of the first-named dopant", "methods_and_checks": ["Single points, in VASP unless another code is named, on r²SCAN+rVV10 structures that the learned potential PET-MAD searched, at 0 K with static nuclei. One-shot HSE06 is HSE06's energy and levels on r²SCAN+rVV10's orbitals, without self-consistency. Each member is in the lowest form that was found to keep its phase and its dopants' depth, and their sites in those needn't be alike. r²SCAN+rVV10's segregation energies, against 4 estimated from annealed surfaces (Y in ZrO2 and Al2O3, Ca in MgO and Mg in Al2O3): 143% off on average (our mark is 50%), and 3 are too large in size; 4 of 4 have the right sign. This missed our marks. Their trends across dopants, and the solution energies, are unchecked. A search with twice the effort, from another seed, found a lower form, by over 0.05 eV a cell, in 3 of 35 of the dopants' depths that keep their phase. The largest gain was 1.05 eV a cell, or 70% of their mean solution energy."], "members": [{"member": "1 Ba for Hf and 1 O vacancy", "note": "Its record lists doubts.", "r²SCAN+rVV10": 1.503, "r²SCAN": 1.599, "PBEsol": 1.356, "LDA": 1.228, "one-shot HSE06": 1.673}, {"member": "1 Be for Hf and 1 O vacancy", "note": "Its record lists doubts.", "r²SCAN+rVV10": 2.373, "r²SCAN": 2.299, "PBEsol": 2.289, "LDA": 2.456, "one-shot HSE06": 2.354}, {"member": "1 Ca for Hf and 1 O vacancy", "note": "Its record lists doubts.", "r²SCAN+rVV10": 1.1, "r²SCAN": 1.114, "PBEsol": 1.033, "LDA": 1.018, "one-shot HSE06": 1.141}, {"member": "1 Mg for Hf and 1 O vacancy", "note": "Its record lists doubts.", "r²SCAN+rVV10": 1.413, "r²SCAN": 1.374, "PBEsol": 1.309, "LDA": 1.423, "one-shot HSE06": 1.402}, {"member": "1 Sr for Hf and 1 O vacancy", "note": "Its record lists doubts.", "r²SCAN+rVV10": 1.112, "r²SCAN": 1.165, "PBEsol": 1.044, "LDA": 0.974, "one-shot HSE06": 1.244}, {"member": "1 Zn for Hf and 1 O vacancy", "note": "Its record lists doubts.", "r²SCAN+rVV10": 1.495, "r²SCAN": 1.51, "PBEsol": 1.487, "LDA": 1.558, "one-shot HSE06": 1.57}, {"member": "2 Dy for Hf and 1 O vacancy", "note": "Its record lists doubts. With the dopants in the second layer, the O vacancy has ended at or partly at the top face, so the values there include its own segregation.", "r²SCAN": 0.564, "PBEsol": 0.543, "LDA": 0.513, "one-shot HSE06": 0.605}, {"member": "2 Ga for Hf and 1 O vacancy", "note": "Its record lists doubts. With the dopants in the second layer, the O vacancy has ended at or partly at the top face, so the values there include its own segregation.", "r²SCAN+rVV10": 0.844, "r²SCAN": 0.829, "PBEsol": 0.804, "LDA": 0.888, "one-shot HSE06": 0.855}, {"member": "2 Gd for Hf and 1 O vacancy", "note": "Its record lists doubts. With the dopants in the second layer, the O vacancy has ended at or partly at the top face, so the values there include its own segregation.", "r²SCAN+rVV10": 0.467, "r²SCAN": 0.513, "PBEsol": 0.492, "LDA": 0.445, "one-shot HSE06": 0.566}, {"member": "2 In for Hf and 1 O vacancy", "note": "Its record lists doubts. With the dopants in the second layer, the O vacancy has ended at or partly at the top face, so the values there include its own segregation.", "r²SCAN+rVV10": 0.833, "r²SCAN": 0.869, "PBEsol": 0.846, "LDA": 0.817, "one-shot HSE06": 0.899}, {"member": "2 La for Hf and 1 O vacancy", "note": "Its record lists doubts.", "r²SCAN+rVV10": 0.456, "r²SCAN": 0.479, "PBEsol": 0.389, "LDA": 0.308, "one-shot HSE06": 0.417}, {"member": "2 Lu for Hf and 1 O vacancy", "note": "Its record lists doubts. With the dopants in the second layer, the O vacancy has ended at or partly at the top face, so the values there include its own segregation.", "r²SCAN+rVV10": 0.542, "r²SCAN": 0.583, "PBEsol": 0.531, "LDA": 0.489, "one-shot HSE06": 0.623}, {"member": "2 Nd for Hf and 1 O vacancy", "note": "Its record lists doubts.", "r²SCAN+rVV10": 0.403, "r²SCAN": 0.414, "PBEsol": 0.363, "one-shot HSE06": 0.367}, {"member": "2 Sc for Hf and 1 O vacancy", "note": "Its record lists doubts. With the dopants in the second layer, the O vacancy has ended at or partly at the top face, so the values there include its own segregation.", "r²SCAN+rVV10": 0.631, "r²SCAN": 0.652, "PBEsol": 0.61, "LDA": 0.613, "one-shot HSE06": 0.7}, {"member": "2 Sm for Hf and 1 O vacancy", "note": "Its record lists doubts. With the dopants in the middle, the bonds of a face's layer change by 0.31 Å, though the film passes our mark, so the values that count from it include that rearrangement.", "r²SCAN+rVV10": 0.423, "r²SCAN": 0.488, "PBEsol": 0.465, "LDA": 0.391, "one-shot HSE06": 0.557}, {"member": "2 Y for Hf and 1 O vacancy", "note": "Its record lists doubts. With the dopants in the second layer, the O vacancy has ended at or partly at the top face, so the values there include its own segregation.", "r²SCAN+rVV10": 0.553, "r²SCAN": 0.592, "PBEsol": 0.531, "LDA": 0.471, "one-shot HSE06": 0.625}, {"member": "1 Ce for Hf", "note": "Its record lists doubts.", "r²SCAN+rVV10": 0.616, "r²SCAN": 0.652, "LDA": 0.654, "one-shot HSE06": 0.616}, {"member": "1 Ge for Hf", "note": "Its record lists doubts.", "r²SCAN+rVV10": 0.641, "r²SCAN": 0.599, "PBEsol": 0.553, "LDA": 0.702, "one-shot HSE06": 0.633}, {"member": "1 Si for Hf", "note": "Its record lists doubts.", "r²SCAN+rVV10": 1.073, "r²SCAN": 1.23, "PBEsol": 1.257, "one-shot HSE06": 1.514}, {"member": "1 Ti for Hf", "note": "Its record lists doubts.", "r²SCAN+rVV10": 0.241, "r²SCAN": 0.233, "PBEsol": 0.232, "LDA": 0.302, "one-shot HSE06": 0.286}, {"member": "1 Ta for Hf and 1 N for O", "note": "Its record lists doubts.", "r²SCAN+rVV10": 0.504, "r²SCAN": 0.488, "PBEsol": 0.505, "LDA": 0.544, "one-shot HSE06": 0.526}]}, {"quantity": "the solution energy in the top layer, against the dopants' and the host's own compounds, in eV for each atom of the first-named dopant", "methods_and_checks": ["Single points, in VASP unless another code is named, on r²SCAN+rVV10 structures that the learned potential PET-MAD searched, at 0 K with static nuclei. One-shot HSE06 is HSE06's energy and levels on r²SCAN+rVV10's orbitals, without self-consistency. Each member is in the lowest form that was found to keep its phase and its dopants' depth, and their sites in those needn't be alike. r²SCAN+rVV10's segregation energies, against 4 estimated from annealed surfaces (Y in ZrO2 and Al2O3, Ca in MgO and Mg in Al2O3): 143% off on average (our mark is 50%), and 3 are too large in size; 4 of 4 have the right sign. This missed our marks. Their trends across dopants, and the solution energies, are unchecked. A search with twice the effort, from another seed, found a lower form, by over 0.05 eV a cell, in 3 of 35 of the dopants' depths that keep their phase. The largest gain was 1.05 eV a cell, or 70% of their mean solution energy."], "members": [{"member": "1 Ba for Hf and 1 O vacancy", "note": "Its record lists doubts.", "r²SCAN+rVV10": -1.821, "r²SCAN": -1.702, "PBEsol": -1.791, "LDA": -2.14, "one-shot HSE06": -1.68}, {"member": "1 Be for Hf and 1 O vacancy", "note": "Its record lists doubts.", "r²SCAN+rVV10": 0.483, "r²SCAN": 0.511, "PBEsol": 0.467, "one-shot HSE06": 0.567}, {"member": "1 Ca for Hf and 1 O vacancy", "note": "Its record lists doubts.", "r²SCAN+rVV10": -0.921, "r²SCAN": -0.826, "PBEsol": -0.959, "LDA": -1.209, "one-shot HSE06": -0.818}, {"member": "1 Mg for Hf and 1 O vacancy", "note": "Its record lists doubts.", "r²SCAN+rVV10": -0.077, "r²SCAN": -0.009, "PBEsol": -0.166, "LDA": -0.322, "one-shot HSE06": 0.012}, {"member": "1 Sr for Hf and 1 O vacancy", "note": "Its record lists doubts.", "r²SCAN+rVV10": -1.361, "r²SCAN": -1.248, "PBEsol": -1.363, "LDA": -1.671, "one-shot HSE06": -1.229}, {"member": "1 Zn for Hf and 1 O vacancy", "note": "Its record lists doubts.", "r²SCAN+rVV10": -0.281, "r²SCAN": -0.228, "PBEsol": -0.331, "LDA": -0.456}, {"member": "2 Dy for Hf and 1 O vacancy", "note": "Its record lists doubts. With the dopants in the second layer, the O vacancy has ended at or partly at the top face, so the values there include its own segregation.", "r²SCAN+rVV10": -0.222, "r²SCAN": -0.127, "PBEsol": -0.234, "LDA": -0.431, "one-shot HSE06": -0.104}, {"member": "2 Ga for Hf and 1 O vacancy", "note": "Its record lists doubts. With the dopants in the second layer, the O vacancy has ended at or partly at the top face, so the values there include its own segregation.", "r²SCAN+rVV10": -0.163, "r²SCAN": -0.151, "PBEsol": -0.193, "LDA": -0.198, "one-shot HSE06": -0.169}, {"member": "2 Gd for Hf and 1 O vacancy", "note": "Its record lists doubts. With the dopants in the second layer, the O vacancy has ended at or partly at the top face, so the values there include its own segregation.", "r²SCAN+rVV10": -0.294, "r²SCAN": -0.193, "PBEsol": -0.299, "LDA": -0.509, "one-shot HSE06": -0.17}, {"member": "2 In for Hf and 1 O vacancy", "note": "Its record lists doubts. With the dopants in the second layer, the O vacancy has ended at or partly at the top face, so the values there include its own segregation.", "r²SCAN+rVV10": 0.0, "r²SCAN": 0.043, "PBEsol": -0.025, "one-shot HSE06": 0.002}, {"member": "2 La for Hf and 1 O vacancy", "note": "Its record lists doubts.", "r²SCAN+rVV10": -0.849, "r²SCAN": -0.788, "PBEsol": -0.822, "LDA": -0.999, "one-shot HSE06": -0.798}, {"member": "2 Lu for Hf and 1 O vacancy", "note": "Its record lists doubts. With the dopants in the second layer, the O vacancy has ended at or partly at the top face, so the values there include its own segregation.", "r²SCAN+rVV10": -0.04, "r²SCAN": 0.04, "PBEsol": -0.073, "LDA": -0.241, "one-shot HSE06": 0.053}, {"member": "2 Nd for Hf and 1 O vacancy", "note": "Its record lists doubts.", "r²SCAN+rVV10": -0.547, "PBEsol": -0.535, "LDA": -0.689, "one-shot HSE06": -0.5}, {"member": "2 Sc for Hf and 1 O vacancy", "note": "Its record lists doubts. With the dopants in the second layer, the O vacancy has ended at or partly at the top face, so the values there include its own segregation.", "r²SCAN+rVV10": -0.174, "r²SCAN": -0.132, "PBEsol": -0.211, "LDA": -0.291, "one-shot HSE06": -0.118}, {"member": "2 Sm for Hf and 1 O vacancy", "note": "Its record lists doubts. With the dopants in the middle, the bonds of a face's layer change by 0.31 Å, though the film passes our mark, so the values that count from it include that rearrangement.", "r²SCAN+rVV10": -0.408, "r²SCAN": -0.306, "PBEsol": -0.369, "LDA": -0.549, "one-shot HSE06": -0.266}, {"member": "2 Y for Hf and 1 O vacancy", "note": "Its record lists doubts. With the dopants in the second layer, the O vacancy has ended at or partly at the top face, so the values there include its own segregation.", "r²SCAN+rVV10": -0.226, "r²SCAN": -0.125, "PBEsol": -0.238, "LDA": -0.443, "one-shot HSE06": -0.089}, {"member": "1 Ce for Hf", "note": "Its record lists doubts.", "r²SCAN+rVV10": -0.532, "r²SCAN": -0.512, "PBEsol": -0.557, "LDA": -0.616, "one-shot HSE06": -0.596}, {"member": "1 Ge for Hf", "note": "Its record lists doubts.", "r²SCAN+rVV10": -0.642, "r²SCAN": -0.686, "PBEsol": -0.807, "LDA": -0.766, "one-shot HSE06": -0.902}, {"member": "1 Si for Hf", "note": "Its record lists doubts.", "r²SCAN+rVV10": -0.932, "r²SCAN": -0.818, "PBEsol": -0.952, "LDA": -1.134, "one-shot HSE06": -0.832}, {"member": "1 Ti for Hf", "note": "Its record lists doubts.", "r²SCAN+rVV10": -0.702, "r²SCAN": -0.687, "PBEsol": -0.808, "LDA": -0.817, "one-shot HSE06": -0.755}, {"member": "1 Ta for Hf and 1 N for O", "note": "Its record lists doubts.", "r²SCAN+rVV10": -0.218, "LDA": -0.295, "one-shot HSE06": -0.288}]}, {"quantity": "the solution energy in the middle, against the dopants' and the host's own compounds and free H2O at 0 K, in eV for each atom of the first-named dopant", "methods_and_checks": ["Single points, in VASP unless another code is named, on r²SCAN+rVV10 structures that the learned potential PET-MAD searched, at 0 K with static nuclei. One-shot HSE06 is HSE06's energy and levels on r²SCAN+rVV10's orbitals, without self-consistency. Each member is in the lowest form that was found to keep its phase and its dopants' depth, and their sites in those needn't be alike. r²SCAN+rVV10's segregation energies, against 4 estimated from annealed surfaces (Y in ZrO2 and Al2O3, Ca in MgO and Mg in Al2O3): 143% off on average (our mark is 50%), and 3 are too large in size; 4 of 4 have the right sign. This missed our marks. Their trends across dopants, and the solution energies, are unchecked. A search with twice the effort, from another seed, found a lower form, by over 0.05 eV a cell, in 3 of 35 of the dopants' depths that keep their phase. The largest gain was 1.05 eV a cell, or 70% of their mean solution energy."], "members": [{"member": "1 La for Hf and 1 interstitial H", "note": "Its record lists doubts.", "r²SCAN+rVV10": 0.299, "r²SCAN": 0.421, "PBEsol": 0.324, "LDA": 0.032, "one-shot HSE06": 0.502}, {"member": "1 Y for Hf and 1 interstitial H", "note": "Its record lists doubts.", "r²SCAN+rVV10": -0.035, "r²SCAN": 0.082, "PBEsol": 0.017, "LDA": -0.288, "one-shot HSE06": 0.188}], "agreement": {"margin": 0.03, "all methods": {"on_each_member's_sign": {"agree": 1, "disagree": 1}, "on_each_pair's_order": {"agree": 1, "disagree": 0}}, "r²SCAN against r²SCAN+rVV10": {"on_each_member's_sign": {"agree": 1, "disagree": 1}, "on_each_pair's_order": {"agree": 1, "disagree": 0}, "mean_difference": 0.119, "mean_absolute_difference_as_percent_of_the_mean_size": 71.6, "mean_absolute_difference_in_changes_between_members_as_percent_of_their_mean_size": 1.5}, "PBEsol against r²SCAN+rVV10": {"on_each_member's_sign": {"agree": 1, "disagree": 0, "too_close_to_tell": 1}, "on_each_pair's_order": {"agree": 1, "disagree": 0}, "mean_difference": 0.0385, "mean_absolute_difference_as_percent_of_the_mean_size": 23.1, "mean_absolute_difference_in_changes_between_members_as_percent_of_their_mean_size": 8.1}, "LDA against r²SCAN+rVV10": {"on_each_member's_sign": {"agree": 2, "disagree": 0}, "on_each_pair's_order": {"agree": 1, "disagree": 0}, "mean_difference": -0.26, "mean_absolute_difference_as_percent_of_the_mean_size": 155.7, "mean_absolute_difference_in_changes_between_members_as_percent_of_their_mean_size": 4.2}, "one-shot HSE06 against r²SCAN+rVV10": {"on_each_member's_sign": {"agree": 1, "disagree": 1}, "on_each_pair's_order": {"agree": 1, "disagree": 0}, "mean_difference": 0.213, "mean_absolute_difference_as_percent_of_the_mean_size": 127.5, "mean_absolute_difference_in_changes_between_members_as_percent_of_their_mean_size": 6.0}}}, {"quantity": "the solution energy in the top layer, against the dopants' and the host's own compounds and free H2O at 0 K, in eV for each atom of the first-named dopant", "methods_and_checks": ["Single points, in VASP unless another code is named, on r²SCAN+rVV10 structures that the learned potential PET-MAD searched, at 0 K with static nuclei. One-shot HSE06 is HSE06's energy and levels on r²SCAN+rVV10's orbitals, without self-consistency. Each member is in the lowest form that was found to keep its phase and its dopants' depth, and their sites in those needn't be alike. r²SCAN+rVV10's segregation energies, against 4 estimated from annealed surfaces (Y in ZrO2 and Al2O3, Ca in MgO and Mg in Al2O3): 143% off on average (our mark is 50%), and 3 are too large in size; 4 of 4 have the right sign. This missed our marks. Their trends across dopants, and the solution energies, are unchecked. A search with twice the effort, from another seed, found a lower form, by over 0.05 eV a cell, in 3 of 35 of the dopants' depths that keep their phase. The largest gain was 1.05 eV a cell, or 70% of their mean solution energy."], "members": [{"member": "1 La for Hf and 1 interstitial H", "note": "Its record lists doubts.", "r²SCAN+rVV10": -2.4, "r²SCAN": -2.233, "PBEsol": -2.206, "LDA": -2.607, "one-shot HSE06": -2.141}, {"member": "1 Y for Hf and 1 interstitial H", "note": "Its record lists doubts.", "r²SCAN+rVV10": -1.739, "r²SCAN": -1.591, "PBEsol": -1.625, "LDA": -1.958, "one-shot HSE06": -1.56}], "agreement": {"margin": 0.03, "all methods": {"on_each_member's_sign": {"agree": 2, "disagree": 0}, "on_each_pair's_order": {"agree": 1, "disagree": 0}}, "r²SCAN against r²SCAN+rVV10": {"on_each_member's_sign": {"agree": 2, "disagree": 0}, "on_each_pair's_order": {"agree": 1, "disagree": 0}, "mean_difference": 0.157, "mean_absolute_difference_as_percent_of_the_mean_size": 7.6, "mean_absolute_difference_in_changes_between_members_as_percent_of_their_mean_size": 2.9}, "PBEsol against r²SCAN+rVV10": {"on_each_member's_sign": {"agree": 2, "disagree": 0}, "on_each_pair's_order": {"agree": 1, "disagree": 0}, "mean_difference": 0.154, "mean_absolute_difference_as_percent_of_the_mean_size": 7.4, "mean_absolute_difference_in_changes_between_members_as_percent_of_their_mean_size": 12.1}, "LDA against r²SCAN+rVV10": {"on_each_member's_sign": {"agree": 2, "disagree": 0}, "on_each_pair's_order": {"agree": 1, "disagree": 0}, "mean_difference": -0.213, "mean_absolute_difference_as_percent_of_the_mean_size": 10.3, "mean_absolute_difference_in_changes_between_members_as_percent_of_their_mean_size": 1.8}, "one-shot HSE06 against r²SCAN+rVV10": {"on_each_member's_sign": {"agree": 2, "disagree": 0}, "on_each_pair's_order": {"agree": 1, "disagree": 0}, "mean_difference": 0.219, "mean_absolute_difference_as_percent_of_the_mean_size": 10.6, "mean_absolute_difference_in_changes_between_members_as_percent_of_their_mean_size": 12.1}}}]}